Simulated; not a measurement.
{"formula": "Cu8ZnAl4", "space_group": "Pmm2", "property": "Bader charges", "method": {"name": "r²SCAN, with Bader's analysis of the density", "program": "our DFT code", "known_error": "In our tests on over 100 crystals, our DFT code's and VASP's mean charges of an element differed by 0.01 e in the median, and by about 0.3 e at most, in perchlorates, where our DFT code's match a calculation with all the electrons."}, "notes": ["Sites are numbered by element in the order of the structure's list, and are given only where an element's atoms differ by 0.05 e or more.", "A Bader charge is not an oxidation state: in a salt it's usually smaller, and in an alloy it also counts how the atoms share the space.", "Our own script averages the atoms' charges, and gives any maximum of the density on a bond between two like atoms of a non-metal or metalloid to those atoms.", "Electrons between the atoms, as in an electride, count as an atom's unless the density has a maximum there."], "values": {"mean_charges_e": {"Cu": -0.76, "Zn": 0.03, "Al": 1.52}, "charges_of_unlike_sites_e": {"Cu1": -1.36, "Cu2": -0.5, "Cu3": -0.87, "Cu4": -0.02, "Cu5": -1.3, "Cu6": -0.58, "Cu7": -0.44, "Cu8": -1.04, "Al1": 1.71, "Al2": 1.53, "Al3": 1.62, "Al4": 1.22}, "mean_basin_volumes_Å3": {"Cu": 15.0, "Zn": 15.8, "Al": 8.2}}, "structure": {"cell": {"a": 2.822, "b": 4.084, "c": 14.616}, "sites": [["Cu", "1a", 0, 0, 0], ["Cu", "1a", 0, 0, 0.2884], ["Cu", "1b", 0, 0.5, 0.1057], ["Cu", "1b", 0, 0.5, 0.706], ["Cu", "1c", 0.5, 0, 0.428], ["Cu", "1c", 0.5, 0, 0.7024], ["Cu", "1d", 0.5, 0.5, 0.255], ["Cu", "1d", 0.5, 0.5, 0.5566], ["Zn", "1a", 0, 0, 0.8373], ["Al", "1a", 0, 0, 0.5674], ["Al", "1b", 0, 0.5, 0.4047], ["Al", "1c", 0.5, 0, 0.1447], ["Al", "1d", 0.5, 0.5, 0.9521]], "relaxed_in": "r²SCAN", "starting_structure": "a calculated one from the Alexandria database"}, "ground_state": {"method": "r²SCAN", "program": "our DFT code", "energy_above_hull_meV_per_atom": 97, "magnetic_order": "none"}, "run_times": {"this_property": ["Our DFT code, r²SCAN single point with Bader charges (13 atoms, 540 k-points): 42 s on 16 vCPUs (Intel Xeon)."]}}